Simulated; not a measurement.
{"formula": "MnScF5", "space_group": "C2/c", "property": "infrared spectrum", "method": {"name": "r²SCAN+U (U = 1.7 eV on Mn), from the harmonic vibrations at Γ and the Born charges, with those charges from Berry phases, and with the electronic permittivity in HSE06", "program": "dft", "known_error": "In our tests of r²SCAN on 200 measured infrared and Raman lines of 41 crystals, half of the frequencies were within 1.6% and nine in ten within 7%, soft ones worst, but no intensity was compared with a measurement; none of those tests was on a magnet."}, "notes": ["In our tests HSE06's electronic permittivity was 5% below the measured one in MnO, and 7 to 25% below PBEsol+U's in four oxides.", "By symmetry, the optical modes are 8Ag + 10Bg, seen in Raman spectra alone; and 10Au + 11Bu, seen in infrared spectra alone.", "Only a few kinds of bond are examined in naming a mode's motion, so it may also stretch others.", "The lines are at their harmonic, transverse frequencies. Stability away from Γ wasn't calculated. Intensities are areas, averaged over directions and for a mole of the formula as it's written. A relative one has the largest as 100, and is null where symmetry forbids the line. Brackets give the direction of the field that is absorbed. Only the main shares of the kinetic energy are given.", "The remaining notes are on the crystal's structure and ground state.", "In our tests on five chlorides and bromides, the gap in r²SCAN with a U was up to 1.5 eV too narrow. We have tested no fluoride, whose gap may be several eV too narrow.", "r²SCAN+U can choose the wrong magnetic order, or give one to a crystal that really has none."], "caution": "Some of these results are doubtful; see the notes after them.", "values": {"infrared_active_lines": 21, "strongest_line_cm-1": 512, "its_intensity_km_per_mol": 792, "total_intensity_km_per_mol": 2685, "highest_polar_longitudinal_frequency_cm-1": 688, "lines": [{"frequency_cm-1": 10, "symmetry": "Bu (⊥ b)", "relative_intensity": 12, "raman_active": false, "kinetic_energy": "F 69%, Mn 18%"}, {"frequency_cm-1": 53, "symmetry": "Bg", "relative_intensity": null, "raman_active": true, "kinetic_energy": "F 96%"}, {"frequency_cm-1": 74, "symmetry": "Bg", "relative_intensity": null, "raman_active": true, "kinetic_energy": "F 100%"}, {"frequency_cm-1": 77, "symmetry": "Bg", "relative_intensity": null, "raman_active": true, "kinetic_energy": "F 55%, Mn 45%"}, {"frequency_cm-1": 94, "symmetry": "Ag", "relative_intensity": null, "raman_active": true, "kinetic_energy": "F 100%"}, {"frequency_cm-1": 100, "symmetry": "Au (∥ b)", "relative_intensity": 0, "raman_active": false, "kinetic_energy": "F 97%"}, {"frequency_cm-1": 112, "symmetry": "Bu (⊥ b)", "relative_intensity": 0, "raman_active": false, "kinetic_energy": "F 97%"}, {"frequency_cm-1": 114, "symmetry": "Bu (⊥ b)", "relative_intensity": 7, "raman_active": false, "kinetic_energy": "F 63%, Mn 34%"}, {"frequency_cm-1": 122, "symmetry": "Au (∥ b)", "relative_intensity": 18, "raman_active": false, "kinetic_energy": "F 76%, Mn 21%"}, {"frequency_cm-1": 136, "symmetry": "Au (∥ b)", "relative_intensity": 11, "raman_active": false, "kinetic_energy": "F 84%"}, {"frequency_cm-1": 142, "symmetry": "Ag", "relative_intensity": null, "raman_active": true, "kinetic_energy": "F 99%"}, {"frequency_cm-1": 153, "symmetry": "Ag", "relative_intensity": null, "raman_active": true, "kinetic_energy": "Mn 66%, F 34%"}, {"frequency_cm-1": 158, "symmetry": "Bu (⊥ b)", "relative_intensity": 10, "raman_active": false, "kinetic_energy": "Sc 53%, F 36%"}, {"frequency_cm-1": 179, "symmetry": "Ag", "relative_intensity": null, "raman_active": true, "kinetic_energy": "F 75%, Mn 25%"}, {"frequency_cm-1": 182, "symmetry": "Au (∥ b)", "relative_intensity": 3, "raman_active": false, "kinetic_energy": "F 75%, Sc 15%"}, {"frequency_cm-1": 189, "symmetry": "Bu (⊥ b)", "relative_intensity": 4, "raman_active": false, "kinetic_energy": "F 95%"}, {"frequency_cm-1": 209, "symmetry": "Bu (⊥ b)", "relative_intensity": 20, "raman_active": false, "kinetic_energy": "F 68%, Mn 24%"}, {"frequency_cm-1": 212, "symmetry": "Au (∥ b)", "relative_intensity": 1, "raman_active": false, "kinetic_energy": "F 83%", "motion": "stretches Mn–F"}, {"frequency_cm-1": 219, "symmetry": "Bg", "relative_intensity": null, "raman_active": true, "kinetic_energy": "F 85%"}, {"frequency_cm-1": 220, "symmetry": "Ag", "relative_intensity": null, "raman_active": true, "kinetic_energy": "F 93%"}, {"frequency_cm-1": 227, "symmetry": "Bg", "relative_intensity": null, "raman_active": true, "kinetic_energy": "Mn 54%, F 46%"}, {"frequency_cm-1": 256, "symmetry": "Bg", "relative_intensity": null, "raman_active": true, "kinetic_energy": "F 69%, Mn 31%"}, {"frequency_cm-1": 261, "symmetry": "Bg", "relative_intensity": null, "raman_active": true, "kinetic_energy": "F 59%, Mn 41%"}, {"frequency_cm-1": 268, "symmetry": "Au (∥ b)", "relative_intensity": 4, "raman_active": false, "kinetic_energy": "F 54%, Sc 38%"}, {"frequency_cm-1": 268, "symmetry": "Bu (⊥ b)", "relative_intensity": 14, "raman_active": false, "kinetic_energy": "Sc 48%, F 47%"}, {"frequency_cm-1": 276, "symmetry": "Ag", "relative_intensity": null, "raman_active": true, "kinetic_energy": "F 100%"}, {"frequency_cm-1": 308, "symmetry": "Au (∥ b)", "relative_intensity": 0, "raman_active": false, "kinetic_energy": "Sc 57%, F 30%"}, {"frequency_cm-1": 353, "symmetry": "Bu (⊥ b)", "relative_intensity": 0, "raman_active": false, "kinetic_energy": "Sc 46%, Mn 44%"}, {"frequency_cm-1": 410, "symmetry": "Au (∥ b)", "relative_intensity": 2, "raman_active": false, "kinetic_energy": "Sc 72%, F 24%", "motion": "stretches Sc–F"}, {"frequency_cm-1": 436, "symmetry": "Ag", "relative_intensity": null, "raman_active": true, "kinetic_energy": "F 99%", "motion": "stretches Mn–F and Sc–F"}, {"frequency_cm-1": 441, "symmetry": "Bg", "relative_intensity": null, "raman_active": true, "kinetic_energy": "F 100%", "motion": "stretches Sc–F"}, {"frequency_cm-1": 441, "symmetry": "Bu (⊥ b)", "relative_intensity": 41, "raman_active": false, "kinetic_energy": "F 67%, Sc 33%", "motion": "stretches Sc–F"}, {"frequency_cm-1": 458, "symmetry": "Au (∥ b)", "relative_intensity": 61, "raman_active": false, "kinetic_energy": "F 54%, Sc 45%", "motion": "stretches Sc–F"}, {"frequency_cm-1": 474, "symmetry": "Bu (⊥ b)", "relative_intensity": 17, "raman_active": false, "kinetic_energy": "F 77%, Sc 22%", "motion": "stretches Sc–F"}, {"frequency_cm-1": 476, "symmetry": "Bg", "relative_intensity": null, "raman_active": true, "kinetic_energy": "F 94%", "motion": "stretches Sc–F and Mn–F"}, {"frequency_cm-1": 512, "symmetry": "Bu (⊥ b)", "relative_intensity": 100, "raman_active": false, "kinetic_energy": "F 74%, Sc 23%", "motion": "stretches Sc–F and Mn–F"}, {"frequency_cm-1": 557, "symmetry": "Au (∥ b)", "relative_intensity": 13, "raman_active": false, "kinetic_energy": "F 74%, Sc 26%", "motion": "stretches Sc–F"}, {"frequency_cm-1": 569, "symmetry": "Ag", "relative_intensity": null, "raman_active": true, "kinetic_energy": "F 100%", "motion": "stretches Sc–F and Mn–F"}, {"frequency_cm-1": 593, "symmetry": "Bg", "relative_intensity": null, "raman_active": true, "kinetic_energy": "F 95%", "motion": "stretches Sc–F and Mn–F"}]}, "structure": {"cell": {"a": 8.868, "b": 6.446, "c": 7.732, "beta": 116.11}, "sites": [["Mn", "4e", 0, 0.4698, 0.25], ["Sc", "4a", 0, 0, 0], ["F", "4e", 0, 0.1072, 0.25], ["F", "8f", 0.0245, 0.3026, 0.9579], ["F", "8f", 0.2467, 0.0431, 0.6349]], "relaxed_in": "r²SCAN+U (U = 1.7 eV on Mn)", "starting_structure": "a calculated one from the Alexandria database"}, "ground_state": {"method": "r²SCAN+U", "program": "dft", "energy_above_hull_meV_per_atom": 42, "magnetic_order": "antiferromagnetic"}, "notes_on_the_results": {"notes": ["The Born charges, as means over directions and each element's atoms, are 2.46 for Mn, 3.69 for Sc and −1.23 for F. A line's dipole needn't follow from the mean Born charges, since their principal values run from −2.25 to −0.62 for F.", "The polar mode at 10 cm⁻¹ is so soft that a small error in the forces would move it far.", "The lowest vibration at Γ, at 10 cm⁻¹, is too near zero to tell whether the crystal would distort."]}, "run_times": {"this_property": ["r²SCAN+U finite-difference Γ-point phonons with their ground state (14 atoms, 60 k-points, spin-polarised): 2.5 min on 16 vCPUs (AMD EPYC).", "r²SCAN+U single point with Berry-phase polarisation, 22 runs (14 atoms, 5×5×5 k-mesh, spin-polarised): 11 to 60 s each on 16 vCPUs, summing to 8.1 min.", "HSE06 single point (14 atoms, 15 k-points, spin-polarised): 11 s on 16 vCPUs (AMD EPYC).", "HSE06 DFPT permittivity and Born charges with their ground state (14 atoms, 15 k-points, further k-points of its own for the field's response, spin-polarised): 3.0 min on 16 vCPUs (Intel Xeon).", "Together these used 3.7 vCPU-hours."]}}